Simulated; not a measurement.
{"formula": "NiRuAs", "space_group": "F-43m", "property": "Bader charges", "method": {"name": "r²SCAN, with Bader's analysis of the density", "program": "our DFT code", "known_error": "In our tests on over 100 crystals, our DFT code's and VASP's mean charges of an element differed by 0.01 e in the median, and by about 0.3 e at most, in perchlorates, where our DFT code's match a calculation with all the electrons."}, "notes": ["A Bader charge is not an oxidation state: in a salt it's usually smaller, and in an alloy it also counts how the atoms share the space.", "Our own script averages the atoms' charges, and gives any maximum of the density on a bond between two like atoms of a non-metal or metalloid to those atoms.", "Electrons between the atoms, as in an electride, count as an atom's unless the density has a maximum there."], "values": {"mean_charges_e": {"Ni": 0.15, "Ru": -0.06, "As": -0.09}, "mean_basin_volumes_Å3": {"Ni": 11.8, "Ru": 16.7, "As": 14.3}}, "structure": {"cell": {"a": 5.552}, "sites": [["Ni", "4a", 0, 0, 0], ["Ru", "4b", 0.5, 0.5, 0.5], ["As", "4c", 0.25, 0.25, 0.25]], "relaxed_in": "r²SCAN", "starting_structure": "a calculated one from the Open Quantum Materials Database"}, "ground_state": {"method": "r²SCAN", "program": "our DFT code", "energy_above_hull_meV_per_atom": 59, "magnetic_order": "none"}, "run_times": {"this_property": ["Our DFT code, r²SCAN single point with Bader charges (3 atoms, 17×17×17 k-mesh): 11 s on 4 vCPUs (Intel Xeon)."]}}